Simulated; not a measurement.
{"formula": "LiEuPSe4", "space_group": "Ama2", "property": "the gap and the moments in HISS, a hybrid with two range separations", "method": {"name": "a middle-range hybrid, starting from the crystal as relaxed in r²SCAN+rVV10", "program": "our DFT code", "run_in": "HISS", "in_general": "HISS has exact exchange only at middle range (Lucero et al., 2012). Spin–orbit coupling and zero-point motion are left out. Allowing for those, in our tests it usually beat HSE06 in main-group semiconductors above 1.5 eV (tetrahedral ones mostly within 0.3), copper and silver halides, and wide-gap ionic crystals, though there it stays too narrow. Narrower gaps were too wide, and transition-metal oxides' by up to 3 eV. Our DFT code gives the levels and the moments, and our own scripts find the band edges among them.", "caveats": ["With divalent europium a hybrid's gap can depend on the code. In HSE06, on the same structures of 18 such crystals, VASP's gap was 6 to about 75% narrower than that of our DFT code, with a median of 13%. The difference was mostly about 0.2 eV, so it matters most in narrow gaps. Our DFT code is probably nearer to HSE06's own result, since its all-electron and PAW gaps agreed within 3% in three such crystals, though no independent code has confirmed that.", "The authors of HISS fitted its three parameters partly to the band gaps of a small set of solids, and this crystal may have been among them."]}, "notes": ["Our DFT code calculated the crystal as relaxed in r²SCAN+rVV10, with no atom moved and in its magnetic order, in HISS, which has exact exchange only at middle range, on PBE: at most 36%, where two electrons are 0.8 Å apart, and none where they meet or are far apart."], "values": {"band_gap_by_HISS_in_eV": 1.94, "excess_of_the_least_direct_gap_over_the_band_gap_by_HISS_in_eV": 0}, "structure": {"cell": {"a": 9.756, "b": 9.84, "c": 7.331}, "sites": [["Li", "4a", 0, 0, 0], ["Eu", "4a", 0, 0, 0.4737], ["P", "4b", 0.25, 0.2097, 0.9842], ["Se", "4b", 0.25, 0.0231, 0.1605], ["Se", "4b", 0.25, 0.3909, 0.1619], ["Se", "8c", 0.0594, 0.209, 0.8175]], "relaxed_in": "r²SCAN+rVV10", "starting_structure": "a calculated one from the Materials Project"}, "notes_on_the_results": {"notes": ["Band gap (HISS): 1.94 eV, direct. That is in the zone of the magnetic cell, which is twice as large as the crystal's primitive cell and folds its bands. r²SCAN+rVV10's own gap is 0.12 eV, and direct. With divalent europium the gap in other hybrids depends on the code: VASP's is usually narrower than our DFT code's.", "Moments in HISS: Eu 6.91 (6.83 before) μB, with a net moment of 0.00 μB per formula unit."]}, "run_times": {"this_calculation": ["Our DFT code, HISS single point with band energies, 2 runs (28 atoms, 12 k-points, spin-polarised): 8.2 min (bands at 7 k-points) and 12 min (bands at 5 k-points) on 32 vCPUs (AMD EPYC)."]}}